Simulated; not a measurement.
{"formula": "PdCu5Au6", "space_group": "Cmmm", "property": "Bader charges", "method": {"name": "r²SCAN, with Bader's analysis of the density", "program": "our DFT code", "known_error": "In our tests on over 100 crystals, our DFT code's and VASP's mean charges of an element differed by 0.01 e in the median, and by about 0.3 e at most, in perchlorates, where our DFT code's match a calculation with all the electrons."}, "notes": ["A Bader charge is not an oxidation state: in a salt it's usually smaller, and in an alloy it also counts how the atoms share the space.", "Our own script averages the atoms' charges, and gives any maximum of the density on a bond between two like atoms of a non-metal or metalloid to those atoms.", "Electrons between the atoms, as in an electride, count as an atom's unless the density has a maximum there.", "The values leave out spin–orbit coupling."], "structure": {"cell": {"a": 4.023, "b": 12.057, "c": 7.341}, "sites": [["Pd", "2a", 0, 0, 0], ["Cu", "2d", 0, 0, 0.5], ["Cu", "4i", 0, 0.3353, 0], ["Cu", "4j", 0, 0.3321, 0.5], ["Au", "4l", 0, 0.5, 0.2633], ["Au", "8n", 0, 0.1689, 0.2534]], "relaxed_in": "r²SCAN", "starting_structure": "a calculated one from the Alexandria database"}, "values": {"mean_charges_e": {"Pd": -0.04, "Cu": 0.37, "Au": -0.3}, "mean_basin_volumes_Å3": {"Pd": 15.2, "Cu": 11.1, "Au": 17.9}}, "ground_state": {"method": "r²SCAN", "program": "our DFT code", "energy_above_hull_meV_per_atom": 8, "magnetic_order": "none"}, "run_times": {"this_property": ["Our DFT code, r²SCAN single point with Bader charges (12 atoms, 480 k-points): 54 s on 4 vCPUs (Intel Xeon)."]}}